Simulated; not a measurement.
{"material": "amorphous Ge₃₆Te₆₄", "family": "selector and phase-change alloys", "design": {"base": "Ge", "second": "Te", "second_percent": 64, "third": null, "third_percent": 0, "fourth": null, "fourth_percent": 0}, "nominal_atomic_percent": {"Ge": 36.0, "Te": 64.0}, "method": "One cell of this glass, which learned potentials quenched from the melt and DFT then relaxed. One cell's values scatter about the glass's. The melts were cooled under a load, which was chosen to bring six trial glasses near their measured densities. So fast a quench leaves more disorder than a real glass has, and the composition may really crystallise or unmix. VASP then calculated the cells in r²SCAN+rVV10 at one k-point, without spin. A cell counts as relaxed if no force is over 0.15 eV/Å. A learned potential proposes how the ions follow a strain or a field, and directions in which it slides are pinned. That can leave one cell's modulus a fifth too high. The moduli are Voigt's averages, an upper bound. Neighbours are counted within 0.4 Å of the sum of their covalent radii but not across four-membered rings, and their means are over the atoms. The mean bond length averages each kind of bond's median. The formation energy is from the elements' crystals and molecules, whose runs had their own cutoff and k-meshes, with no correction. The electrons' responses are plain r²SCAN's. The spectrum is of independent electrons on a finer mesh, with the empty bands raised by HSE06's shift. Tauc's line is fitted where α is 100,000 to 400,000 per cm. The index is at 1550 nm, from that spectrum alone. The index leaves out the defects' absorption, below the Tauc gap or under 0.25 eV in r²SCAN. A nearly gapless cell's index can be a fifth from the others'.", "check_against_measurements": {"summary": "Against measurements on chalcogenide films and glasses, this method's mean error, and its root-mean-square error in a change, were: density 3% low and 4% (32 cases, and 1 with no value); Young's modulus 14% low and 20% (32 cases); index 7% high and 11% (18 cases); dielectric constant κ 4% high and 24% (8 cases, and 2 with no value); Tauc gap 22% low and 29% (27 cases). Over amorphous materials of all sorts, they were 1% high and 2% for 50 bond lengths, and 1% high and 13% for 53 coordination numbers. Between like materials the Tauc gap did no better than predicting no change. There were too few cases to judge dielectric constant κ. No formation energy or thermal conductivity was compared.", "properties": {"density": {"bar": "met", "least_change_taken_as_resolved": "10%"}, "Young's modulus": {"bar": "missed, with an error in a change of 20%, against a bar of 13% and 44% for predicting no change", "least_change_taken_as_resolved": "22%"}, "refractive index": {"bar": "missed, with an error in a change of 11%, against a bar of 3.5% and 22% for predicting no change", "least_change_taken_as_resolved": "13%"}, "mean bond length": {"bar": "missed, with an error in a change of 2.7% among films, against a bar of 2% and 22% for predicting no change", "least_change_taken_as_resolved": "4%"}, "mean coordination number": {"bar": "missed, with an error in a change of 13% (15% among films), against a bar of 10% and 69% for predicting no change", "least_change_taken_as_resolved": "17%"}}, "failed": {"Tauc gap, between like materials": "an error in a change of 29%, against a bar of 9% and 24% for predicting no change"}}, "atoms_in_the_cell": {"Ge": 36, "Te": 64}, "density_g_per_cm3": 5.419, "youngs_modulus_gpa": 24.117, "mean_coordination": 2.82, "mean_bond_length_angstrom": 2.685, "formation_energy_ev_per_atom": 0.051, "refractive_index": 4.607, "tauc_gap_ev": 0.449, "bulk_modulus_gpa": 16.14, "shear_modulus_gpa": 9.639, "hse06_gap_between_levels_at_gamma_ev": 0.592, "failures": ["It gave no response to a field. Its ε∞ was very uneven or far too large, as a level in the gap can make it, and is left out."], "structure_from_the_learned_potential": {"cubic_cell_side_angstrom": 14.719, "positions_angstrom": {"Ge": [[9.012, 9.627, 3.609], [0.372, 3.786, 4.889], [9.854, 7.044, 9.317], [8.444, 0.685, 8.0], [3.688, 4.916, 7.563], [1.973, 13.62, 10.531], [9.274, 9.086, 12.171], [2.844, 10.207, 3.179], [2.67, 6.777, 11.222], [14.535, 2.415, 1.219], [9.93, 14.335, 0.316], [5.319, 7.754, 13.65], [5.498, 11.181, 5.304], [14.427, 5.092, 8.771], [14.378, 9.774, 4.697], [9.541, 1.799, 11.995], [8.957, 6.107, 6.227], [3.556, 2.406, 2.624], [4.708, 8.932, 2.367], [5.918, 12.493, 8.976], [14.349, 10.937, 11.823], [5.937, 0.168, 11.511], [9.556, 6.909, 13.219], [7.402, 4.123, 6.186], [6.295, 6.557, 10.013], [2.945, 1.342, 13.919], [12.561, 6.927, 5.54], [11.693, 7.968, 2.033], [8.172, 9.323, 1.157], [1.421, 8.16, 14.529], [6.983, 0.664, 1.713], [0.821, 1.554, 8.257], [13.336, 14.296, 12.92], [13.626, 6.24, 12.174], [13.283, 12.695, 9.006], [9.623, 11.52, 5.875]], "Te": [[9.823, 10.581, 14.192], [7.737, 6.763, 0.334], [12.335, 1.743, 2.459], [8.972, 5.38, 11.18], [4.375, 10.942, 7.638], [9.798, 2.338, 9.466], [10.933, 13.44, 4.431], [7.95, 7.972, 7.743], [4.643, 12.461, 11.246], [12.638, 4.284, 3.745], [11.115, 5.479, 7.614], [12.424, 13.728, 0.728], [6.036, 8.68, 4.616], [3.954, 6.748, 1.275], [7.385, 12.907, 5.34], [11.098, 9.121, 10.282], [5.381, 1.094, 3.916], [1.96, 3.767, 9.418], [9.982, 13.238, 8.127], [13.682, 8.936, 13.377], [13.365, 13.37, 5.86], [5.863, 0.322, 8.304], [2.46, 14.404, 7.604], [3.816, 7.404, 8.872], [3.557, 13.941, 0.57], [8.506, 13.263, 2.267], [3.602, 1.469, 11.442], [1.302, 10.666, 1.213], [7.57, 3.039, 13.269], [14.63, 12.182, 3.699], [0.835, 11.121, 9.488], [12.658, 9.466, 6.575], [6.111, 3.957, 8.493], [14.113, 7.734, 3.047], [5.007, 5.356, 12.18], [4.153, 3.355, 0.3], [11.737, 2.654, 13.123], [0.927, 12.758, 13.153], [12.814, 3.935, 10.685], [6.11, 14.071, 14.219], [0.065, 4.989, 1.2], [9.165, 13.972, 12.552], [5.864, 10.422, 0.601], [8.269, 11.486, 9.58], [3.84, 12.485, 3.817], [12.027, 12.09, 11.484], [9.774, 6.978, 3.762], [8.851, 1.939, 5.718], [0.058, 7.384, 10.035], [14.025, 0.407, 10.068], [3.385, 2.136, 6.037], [11.681, 6.19, 14.627], [0.38, 6.11, 6.423], [3.398, 4.5, 4.256], [11.389, 10.519, 2.522], [13.716, 2.338, 6.63], [6.188, 4.99, 3.991], [1.219, 5.348, 13.3], [1.282, 1.164, 2.96], [2.084, 8.989, 5.349], [0.375, 1.771, 13.492], [9.094, 2.192, 0.826], [6.816, 9.164, 11.336], [2.952, 9.115, 12.502]]}}, "structure_relaxed_by_dft": {"cubic_cell_side_angstrom": 14.893, "positions_angstrom": {"Ge": [[9.027, 9.65, 3.714], [0.376, 3.873, 5.059], [9.917, 7.338, 9.413], [8.504, 0.714, 8.055], [3.613, 5.146, 7.648], [1.998, 13.688, 10.607], [9.412, 9.226, 12.383], [2.979, 10.304, 3.218], [2.684, 6.768, 11.435], [14.696, 2.459, 1.232], [10.068, 14.556, 0.192], [5.414, 7.825, 13.882], [5.677, 11.299, 5.346], [14.505, 5.129, 8.908], [14.621, 10.036, 4.823], [9.58, 1.693, 12.011], [9.107, 6.262, 6.302], [3.603, 2.547, 2.667], [4.823, 8.966, 2.387], [5.964, 12.562, 9.089], [14.559, 11.152, 11.936], [5.931, 0.049, 11.65], [9.752, 6.955, 13.195], [7.47, 4.31, 6.241], [6.258, 6.735, 10.066], [2.981, 1.345, 14.093], [12.712, 7.117, 5.593], [11.864, 8.39, 2.061], [8.367, 9.319, 1.197], [1.309, 8.182, 14.712], [7.001, 0.641, 1.684], [0.742, 1.568, 8.349], [13.613, 14.494, 13.063], [13.736, 5.751, 12.257], [13.406, 12.674, 9.001], [9.737, 11.552, 6.444]], "Te": [[9.955, 10.703, 14.444], [8.118, 6.77, 0.317], [12.496, 1.775, 2.486], [8.998, 5.529, 11.153], [4.44, 11.075, 7.628], [9.738, 2.449, 9.523], [11.338, 13.083, 4.768], [7.964, 8.106, 7.76], [4.601, 12.517, 11.327], [12.856, 4.313, 3.784], [11.249, 5.726, 7.757], [12.581, 14.013, 0.706], [6.193, 8.783, 4.641], [4.193, 6.752, 1.277], [7.628, 12.974, 5.428], [11.164, 9.484, 10.443], [5.359, 1.119, 3.984], [1.932, 3.772, 9.494], [10.092, 13.529, 8.383], [13.95, 9.179, 13.467], [13.786, 13.435, 6.056], [5.951, 0.222, 8.395], [2.376, 14.632, 7.491], [3.721, 7.532, 9.02], [3.574, 14.144, 0.633], [8.77, 13.607, 2.257], [3.601, 1.407, 11.598], [1.238, 10.77, 1.383], [7.678, 3.011, 13.274], [0.03, 12.341, 3.55], [0.845, 11.205, 9.561], [12.863, 9.617, 6.689], [6.104, 4.148, 8.489], [14.205, 7.985, 3.207], [5.046, 5.498, 12.304], [4.196, 3.389, 0.287], [11.779, 2.44, 13.203], [1.05, 12.936, 13.207], [12.968, 3.665, 10.814], [6.105, 14.134, 14.403], [14.857, 5.051, 1.276], [9.171, 14.066, 12.629], [6.066, 10.472, 0.69], [8.283, 11.534, 9.794], [4.092, 12.574, 3.728], [12.208, 12.252, 11.678], [9.984, 7.069, 3.812], [8.914, 2.108, 5.838], [14.552, 7.363, 10.353], [14.151, 0.238, 10.077], [3.381, 2.08, 6.072], [12.019, 6.249, 14.313], [0.308, 6.25, 6.612], [3.508, 4.635, 4.314], [11.437, 10.978, 2.689], [13.816, 2.41, 6.744], [6.265, 5.112, 4.023], [1.154, 5.369, 13.561], [1.321, 1.298, 2.995], [2.158, 9.201, 5.445], [0.406, 1.812, 13.651], [9.063, 2.222, 0.7], [6.933, 9.444, 11.556], [3.04, 9.098, 12.807]]}}, "run_times": ["melt and quench on a learned NEP in LAMMPS, and an anneal on PET-MAD-S 1.6, 6 runs (100 atoms): 639 to 1,162 s each on 4 vCPUs (Intel Xeon).", "r²SCAN+rVV10 relaxation in VASP, 6 runs (100 atoms): 771 to 2,084 s each on 16 vCPUs (AMD EPYC, Intel Xeon).", "r²SCAN response to a field in VASP, 2 runs (100 atoms): 3,195 to 4,160 s each on 16 vCPUs (AMD EPYC).", "r²SCAN+rVV10 force constants in VASP, 2 runs (100 atoms): 522 to 621 s each on 16 vCPUs (Intel Xeon).", "r²SCAN+rVV10 elastic constants in VASP, 6 runs (100 atoms): 755 to 1,809 s each on 16 vCPUs (AMD EPYC, Intel Xeon).", "HSE06 levels in VASP, 4 runs (100 atoms): 156 to 296 s each on 16 vCPUs (AMD EPYC, Intel Xeon).", "r²SCAN optical spectrum in VASP, 4 runs (100 atoms): 463 to 842 s each on 16 vCPUs (AMD EPYC, Intel Xeon).", "r²SCAN response to a field in VASP, with no result, 2 runs: 98 to 9,083 s each on 16 vCPUs (AMD EPYC)."]}